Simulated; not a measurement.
{"formula": "Hf3ZrN2", "space_group": "P-3m1", "property": "electric field gradients and quadrupole couplings", "method": {"name": "r²SCAN", "program": "dft", "known_error": "In our tests on 74 crystals, 83 quadrupole couplings of various elements lay typically 10% from the measured ones, and within 25% four times in five, though small ones can be far off."}, "notes": ["The gradients are for atoms at rest. Vzz is the tensor's principal value of largest size. A coupling is the size of eQVzz/h, for the isotope's tabulated quadrupole moment Q (Stone, IAEA, INDC(NDS)-0833, 2021). A site's number counts its element's sites in the structure's order.", "Spin–orbit coupling is left out, which can move the gradients at and beside Hf. In our tests it moved some heavy elements' by next to nothing, and Bi's in Bi₂Se₃ by over half."], "caution": "Some of these results are doubtful; see the notes after them.", "structure": {"cell": {"a": 6.478, "c": 5.189}, "sites": [["Hf", "6i", 0.1675, 0.8325, 0.2419], ["Zr", "2d", "1/3", "2/3", 0.7422], ["N", "1a", 0, 0, 0], ["N", "3e", 0.5, 0, 0]], "relaxed_in": "r²SCAN", "starting_structure": "a calculated one from the Alexandria database"}, "values": {"sites": {"Hf": {"Vzz_1e21_V_per_m2": -2.58, "asymmetry": 0.84, "isotope": "177Hf", "quadrupole_coupling_size_MHz": 210, "highest_NQR_line_MHz": 41.6}, "Zr": {"Vzz_1e21_V_per_m2": -0.62, "asymmetry": 0.0, "isotope": "91Zr", "quadrupole_coupling_size_MHz": 2.65, "highest_NQR_line_MHz": 0.796}, "N1": {"Vzz_1e21_V_per_m2": -0.62, "asymmetry": 0.0, "Vzz_axis": "along c", "isotope": "14N", "quadrupole_coupling_size_MHz": 0.304, "highest_NQR_line_MHz": 0.228}, "N2": {"Vzz_1e21_V_per_m2": -0.5, "asymmetry": 0.54, "Vzz_axis": "at 46° to its shortest bond (to Hf)", "isotope": "14N", "quadrupole_coupling_size_MHz": 0.245, "highest_NQR_line_MHz": 0.217}}}, "ground_state": {"method": "r²SCAN", "program": "dft", "energy_above_hull_meV_per_atom": 8, "magnetic_order": "none"}, "notes_on_the_results": {"notes": ["By Löwdin's projections, N1's p orbital along the axis of Vzz holds 1.41 electrons, and the two across it 1.40 each on average; N2's p orbital along the axis of Vzz holds 1.41 electrons, and the two across it 1.40 each on average. These counts move charge from anions to cations, so they compare only between sites with like neighbours, and to about 0.03 electron. In our tests an imbalance of under 0.2 electron followed the gradient poorly.", "At Hf and Zr, a coarser mesh of k-points may change the gradient by up to a quarter, or by 0.04 × 10²¹ V/m² where it is small.", "Where the asymmetry is near 1, Vzz's sign and axis say little."]}, "run_times": {"this_property": ["r²SCAN single point with electric field gradients (12 atoms, 1,200 k-points): 24 s on 16 vCPUs (AMD EPYC).", "r²SCAN single point with electric field gradients (12 atoms, 576 k-points): 26 s on 4 vCPUs (AMD EPYC).", "r²SCAN single point (12 atoms, 576 k-points): 38 s on 4 vCPUs (AMD EPYC).", "Together these used 11 vCPU-minutes."]}}